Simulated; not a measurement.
{"formula": "Li2ZnSnSe4", "space_group": "Pc", "property": "electric field gradients and quadrupole couplings", "method": {"name": "r²SCAN", "program": "dft", "known_error": "In our tests on 74 crystals, 83 quadrupole couplings of various elements lay typically 10% from the measured ones, and within 25% four times in five, though small ones can be far off."}, "notes": ["The gradients are for atoms at rest. Vzz is the tensor's principal value of largest size. A coupling is the size of eQVzz/h, for the isotope's tabulated quadrupole moment Q (Stone, IAEA, INDC(NDS)-0833, 2021). A site's number counts its element's sites in the structure's order.", "Spin–orbit coupling is left out, which can move the gradients at and beside Sn. In our tests it moved some heavy elements' by next to nothing, and Bi's in Bi₂Se₃ by over half.", "The remaining notes are on the crystal's structure and ground state.", "The gap in r²SCAN is typically 20 to 30% too narrow, by our tests."], "structure": {"cell": {"a": 6.732, "b": 7.068, "c": 10.738, "beta": 128.78}, "sites": [["Li", "2a", 0, 0.1598, 0], ["Li", "2a", 0.2534, 0.335, 0.755], ["Zn", "2a", 0.7475, 0.3249, 0.2509], ["Sn", "2a", 0.4995, 0.1729, 0.5028], ["Se", "2a", 0.1166, 0.1822, 0.4982], ["Se", "2a", 0.382, 0.3277, 0.2515], ["Se", "2a", 0.6275, 0.1673, 0.0086], ["Se", "2a", 0.8689, 0.3455, 0.7507]], "relaxed_in": "r²SCAN", "starting_structure": "a measured one from the Crystallography Open Database"}, "values": {"sites": {"Li1": {"Vzz_1e21_V_per_m2": 0.027, "asymmetry": 0.33, "isotope": "7Li", "quadrupole_coupling_size_MHz": 0.026, "highest_NQR_line_MHz": 0.013}, "Li2": {"Vzz_1e21_V_per_m2": 0.017, "asymmetry": 0.68, "isotope": "7Li", "quadrupole_coupling_size_MHz": 0.016, "highest_NQR_line_MHz": 0.009}, "Zn": {"Vzz_1e21_V_per_m2": -0.62, "asymmetry": 0.56, "Vzz_axis": "towards a neighbouring Se", "isotope": "67Zn", "quadrupole_coupling_size_MHz": 1.82, "highest_NQR_line_MHz": 0.517}, "Sn": {"Vzz_1e21_V_per_m2": 0.87, "asymmetry": 0.66}, "Se1": {"Vzz_1e21_V_per_m2": 31.1, "asymmetry": 0.57}, "Se2": {"Vzz_1e21_V_per_m2": 31.0, "asymmetry": 0.6}, "Se3": {"Vzz_1e21_V_per_m2": 30.8, "asymmetry": 0.57}, "Se4": {"Vzz_1e21_V_per_m2": 30.8, "asymmetry": 0.58}}}, "ground_state": {"method": "r²SCAN", "program": "dft", "energy_above_hull_meV_per_atom": 0, "magnetic_order": "none"}, "run_times": {"this_property": ["r²SCAN single point with electric field gradients (16 atoms, 96 k-points): 17 s on 16 vCPUs (AMD EPYC)."]}}